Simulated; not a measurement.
{"formula": "NiBi3", "space_group": "Pnma", "property": "dilute substitutional solute", "of": {"solute": "Al"}, "method": {"name": "r²SCAN+rVV10 supercell, relaxed in a fixed cell and corrected for its strain", "program": "dft", "known_error": "In pure non-magnetic metals, plain r²SCAN missed 22 measured heats of solution by 0.13 eV on average and up to 0.5, 32 changes of volume by 0.6 Å³ and up to 3.8, with transition metals' the worst, and 18 bindings with a vacancy by 0.07 eV and up to 0.2, and all three heats at saturation were 0.3 to 0.7 eV too high; no compound was checked."}, "notes": ["One atom of Al took the place of one of Bi or Ni in a supercell of 48 atoms that repeats every 9.8 Å, and the atoms were relaxed in the fixed cell. Each of four unlike sites was calculated.", "An element's sites are numbered in the order in which the structure lists them.", "The values leave out spin–orbit coupling."], "values": {"replaces": "Bi", "site": ["Bi", "4c", 0.3061, 0.25, 0.3873], "heat_of_solution_from_its_element_eV": -0.14, "chemical_potential_of_the_replaced_atom_for_that_heat_from_its_element_eV": 0.0, "heat_of_solution_at_saturation_eV": 1.51, "change_of_volume_Å3_per_solute_atom": -3.0}, "structure": {"cell": {"a": 8.84, "b": 4.139, "c": 11.42}, "sites": [["Ni", "4c", 0.0901, 0.25, 0.0176], ["Bi", "4c", 0.3061, 0.25, 0.3873], ["Bi", "4c", 0.3828, 0.25, 0.083], ["Bi", "4c", 0.4044, 0.25, 0.6736]], "relaxed_in": "r²SCAN+rVV10", "starting_structure": "a calculated one from the Materials Project"}, "ground_state": {"method": "r²SCAN+rVV10", "program": "dft", "energy_above_hull_meV_per_atom": 13, "magnetic_order": "none"}, "notes_on_the_results": {"notes": ["Its heat of solution on Bi1 is −0.14 eV, counted from fcc Al (space group Fm-3m), so dissolving it gives off heat. That is for the growth of the host that favours the solute most, with a chemical potential, counted from the element at 0 K, of 0.00 eV for Bi, in equilibrium with elemental Bi. The heat would be 0.05 eV on Bi3, 0.53 eV on Bi2 and 0.92 eV on Ni, in the growth that favours each. At saturation the heat on Bi1 is 1.51 eV, with chemical potentials, counted from the elements at 0 K, of −1.66 eV for Al and 0.00 eV for Bi, in equilibrium with elemental Bi, solid NiBi₂ (structure by analogy) and solid Ni₃Al from the Materials Project. That heat depends on how stable solid NiBi₂ really is, for which only a predicted structure was used. The higher the heat at saturation, the less dissolves.", "With the Al on Bi1, relaxing moves the nearest atoms: 3 Ni by 0.02 Å outwards on average. The Al ends 0.35 Å off the site, and as nearest neighbours has 3 Ni at 2.49 to 2.51 Å. By the cell's stress and the host's bulk modulus, each atom of Al would shrink the crystal by 3.0 Å³, or 12% of a mean atom's volume. This state has no moments, and no run started with one on the solute.", "On Bi3 the Al would change the volume by −2.7 Å³, and has 3 Ni at 2.45 to 2.47 Å. On Bi2 it would change the volume by −5.5 Å³, and has 1 Ni at 2.44 Å. On Ni it would change the volume by +8.9 Å³, and has 2 Ni at 2.53 Å and 7 Bi at 2.89 to 3.00 Å.", "No site between the atoms was calculated. Each cell was relaxed again after the Al had been pushed 0.3 Å off its place, so that no symmetry could hold it. That gained no more than 0.02 eV. A lower form may still have been missed. Zero-point motion and the entropy of vibrations are left out."]}, "run_times": {"this_property": ["Choice of a supercell: 3 s on 16 vCPUs (AMD EPYC).", "r²SCAN+rVV10 single point (16 atoms, 360 k-points): 61 s on 16 vCPUs (AMD EPYC).", "r²SCAN+rVV10 single point, 14 runs: from 75 s (16 atoms, 360 k-points) to 5.0 min (48 atoms, 120 k-points) on 16 vCPUs, summing to 44 min.", "r²SCAN+rVV10 relaxation in a fixed cell, 12 runs (48 atoms, 18 k-points): from 66 s to 3.9 min (both of those: 7 steps) on 16 vCPUs, summing to 25 min.", "Together these used 19 vCPU-hours.", "Its runs, timed or not, include those on the perfect crystal, but not any shared ones behind its elements' energies and its competing phases."]}}